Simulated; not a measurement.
{"formula": "PbTiO3", "space_group": "R-3", "property": "electric field gradients and quadrupole couplings", "method": {"name": "r²SCAN", "program": "dft", "known_error": "In our tests on 74 crystals, 83 quadrupole couplings of various elements lay typically 10% from the measured ones, and within 25% four times in five, though small ones can be far off."}, "notes": ["The gradients are for atoms at rest. Vzz is the tensor's principal value of largest size. A coupling is the size of eQVzz/h, for the isotope's tabulated quadrupole moment Q (Stone, IAEA, INDC(NDS)-0833, 2021).", "Spin–orbit coupling is left out, which can move the gradients at and beside Pb. In our tests it moved some heavy elements' by next to nothing, and Bi's in Bi₂Se₃ by over half.", "We haven't compared a gradient at Pb with measurement, so the known error doesn't cover it.", "The remaining notes are on the crystal's structure and ground state.", "The gap in r²SCAN is typically 20 to 30% too narrow, by our tests."], "caution": "The crystal's structure or ground state is in some doubt; see the notes after the results.", "values": {"sites": {"Pb": {"Vzz_1e21_V_per_m2": -26.7, "asymmetry": 0.0}, "Ti": {"Vzz_1e21_V_per_m2": 0.8, "asymmetry": 0.0, "Vzz_axis": "along c", "isotope": "49Ti", "quadrupole_coupling_size_MHz": 4.79, "highest_NQR_line_MHz": 1.03}, "O": {"Vzz_1e21_V_per_m2": 4.41, "asymmetry": 0.13, "isotope": "17O", "quadrupole_coupling_size_MHz": 2.73, "highest_NQR_line_MHz": 0.816}}}, "structure": {"cell": {"a": 5.164, "c": 21.246}, "sites": [["Pb", "6c", 0, 0, 0.1052], ["Ti", "6c", 0, 0, 0.3327], ["O", "18f", 0, 0.3693, 0.9495]], "relaxed_in": "r²SCAN", "starting_structure": "a calculated one from the Open Quantum Materials Database"}, "ground_state": {"method": "r²SCAN", "program": "dft", "energy_above_hull_meV_per_atom": 20, "magnetic_order": "none"}, "notes_on_the_results": {"notes": ["The remaining notes are on the crystal's structure and ground state.", "The crystal's relaxation moved far from the starting structure.", "The crystal lies 20 meV per atom above another structure of this formula, a measured one (COD 2107521) in space group P4mm."]}, "run_times": {"this_property": ["r²SCAN single point with electric field gradients (10 atoms, 245 k-points): 10 s on 4 vCPUs (AMD EPYC)."]}}